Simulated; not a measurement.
{"formula": "Y3Ni7Al2", "space_group": "R-3m", "property": "electric field gradients and quadrupole couplings", "method": {"name": "r²SCAN", "program": "our DFT code", "known_error": "In our tests on 74 crystals, 83 quadrupole couplings of various elements lay typically 10% from the measured ones, and within 25% four times in five, though small ones can be far off."}, "notes": ["The gradients are for atoms at rest. Vzz is the tensor's principal value of largest size. A coupling is the size of eQVzz/h, for the isotope's tabulated quadrupole moment Q (Stone, IAEA, INDC(NDS)-0833, 2021). A site's number counts its element's sites in the structure's order."], "caution": "Some of these results are doubtful; see the notes after them.", "values": {"sites": {"Y1": {"Vzz_1e21_V_per_m2": 4.72, "asymmetry": 0.0}, "Y2": {"Vzz_1e21_V_per_m2": 0.73, "asymmetry": 0.0}, "Ni1": {"Vzz_1e21_V_per_m2": -3.13, "asymmetry": 0.0, "isotope": "61Ni", "quadrupole_coupling_size_MHz": 12.3, "highest_NQR_line_MHz": 6.14}, "Ni2": {"Vzz_1e21_V_per_m2": -2.86, "asymmetry": 0.12, "isotope": "61Ni", "quadrupole_coupling_size_MHz": 11.2, "highest_NQR_line_MHz": 5.62}, "Al": {"Vzz_1e21_V_per_m2": -2.28, "asymmetry": 0.0, "Vzz_axis": "along c", "isotope": "27Al", "quadrupole_coupling_size_MHz": 8.09, "highest_NQR_line_MHz": 2.43}}}, "structure": {"cell": {"a": 5.126, "c": 23.532}, "sites": [["Y", "3a", 0, 0, 0], ["Y", "6c", 0, 0, 0.1404], ["Ni", "3b", 0, 0, 0.5], ["Ni", "18h", 0.1645, 0.8355, 0.4151], ["Al", "6c", 0, 0, 0.3322]], "relaxed_in": "r²SCAN", "starting_structure": "a calculated one from the Alexandria database"}, "ground_state": {"method": "r²SCAN", "program": "our DFT code", "energy_above_hull_meV_per_atom": 19, "magnetic_order": "none"}, "notes_on_the_results": {"notes": ["By Löwdin's projections, Al's p orbital along the axis of Vzz holds 0.94 electrons, and the two across it 0.81 each on average. These counts move charge from anions to cations, so they compare only between sites with like neighbours, and to about 0.03 electron. In our tests an imbalance of under 0.2 electron followed the gradient poorly.", "The gradient at Ni1 and Ni2 is less sure than the known error says. In our repeats of gradients over 0.3 × 10²¹ V/m² that passed our other checks, our DFT code's and VASP's sizes differed by over a quarter at 17 of 48 sites of Ni and 12 of 44 of Ir, against 4% of all others.", "At Y1, Y2, Ni1 and Ni2, a coarser mesh of k-points may change the gradient by up to a quarter, or by 0.04 × 10²¹ V/m² where it is small."]}, "run_times": {"this_property": ["Our DFT code, r²SCAN single point with electric field gradients (12 atoms, 1,323 k-points): 14 s on 16 vCPUs (AMD EPYC).", "Our DFT code, r²SCAN single point with electric field gradients (12 atoms, 500 k-points): 22 s on 4 vCPUs (AMD EPYC).", "Our DFT code, r²SCAN single point (12 atoms, 500 k-points): 32 s on 4 vCPUs (AMD EPYC).", "Together these used 7.3 vCPU-minutes."]}}